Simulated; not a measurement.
{"formula": "CsKTcF6", "space_group": "P-31c", "property": "Bader charges", "method": {"name": "r²SCAN, with Bader's analysis of the density", "program": "our DFT code", "known_error": "In our tests on over 100 crystals, our DFT code's and VASP's mean charges of an element differed by 0.01 e in the median, and by about 0.3 e at most, in perchlorates, where our DFT code's match a calculation with all the electrons."}, "notes": ["A Bader charge is not an oxidation state: in a salt it's usually smaller, and in an alloy it also counts how the atoms share the space.", "Our own script averages the atoms' charges, and gives any maximum of the density on a bond between two like atoms of a non-metal or metalloid to those atoms.", "The remaining notes are on the crystal's structure and ground state.", "r²SCAN can choose the wrong magnetic order, or give one to a crystal that really has none."], "caution": "The crystal's structure or ground state is in some doubt; see the notes after the results.", "structure": {"cell": {"a": 6.364, "c": 11.454}, "sites": [["Cs", "2b", 0, 0, 0], ["K", "2c", "1/3", "2/3", 0.25], ["Tc", "2d", "2/3", "1/3", 0.25], ["F", "12i", 0.0792, 0.4168, 0.6539]], "relaxed_in": "r²SCAN", "starting_structure": "a calculated one from the Alexandria database"}, "values": {"mean_charges_e": {"Cs": 0.95, "K": 0.91, "Tc": 2.41, "F": -0.71}, "mean_basin_volumes_Å3": {"Cs": 38.1, "K": 20.1, "Tc": 10.5, "F": 17.3}}, "ground_state": {"method": "r²SCAN", "program": "our DFT code", "energy_above_hull_meV_per_atom": 42, "magnetic_order": "ferromagnetic", "kind_of_order_is_decided_in_this_method": false}, "notes_on_the_results": {"notes": ["The basins leave out 14% of the cell, where the density is under 0.001 electrons per bohr³.", "The remaining notes are on the crystal's structure and ground state.", "The magnetic order is undecided, since the lowest states are too close to rank with confidence.", "Without a U, the gap in r²SCAN of a compound with moments on an open d shell can be several times too narrow."]}, "run_times": {"this_property": ["Our DFT code, r²SCAN single point with Bader charges (18 atoms, 144 k-points, spin-polarised): 33 s on 16 vCPUs (Intel Xeon)."]}}